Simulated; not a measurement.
{"formula": "LaHPo", "space_group": "P-6m2", "property": "effective masses", "method": {"name": "r²SCAN without spin–orbit coupling or phonons, as the bare bands' conductivity masses, averaged over each edge's carriers at 300 K", "program": "The DFT code and BoltzTraP2 26.3.1", "known_error": "Without spin–orbit coupling, masses in compounds of Tl, Pb, Bi, Po or At can be far off, and in our tests on two lead chalcogenides were about four times the measured ones or more."}, "notes": ["A carrier's mass is the harmonic mean over directions.", "The distance to the next band is the least at one k-point, among the states within 0.1 eV of the edge.", "Spin–orbit coupling on its heavy atoms can change the masses markedly.", "Spin–orbit coupling splits a degenerate valence top, and can make the holes' density-of-states mass lighter.", "The remaining notes are on the crystal's structure and ground state.", "Nearly all the compounds of Po from which the hull is built are copies of like elements' compounds, so a missing competing phase is likelier than usual.", "Without spin–orbit coupling, the gap in r²SCAN of a compound of Pb, Bi or Po can be far wider than the real one, as it is in PbTe and Bi₂Te₃.", "With spin–orbit coupling a gap in r²SCAN is usually too narrow, so it needn't be nearer the real one than the gap without."], "structure": {"cell": {"a": 4.294, "c": 4.568}, "sites": [["La", "1a", 0, 0, 0], ["H", "1c", "1/3", "2/3", 0], ["Po", "1f", "2/3", "1/3", 0.5]], "relaxed_in": "r²SCAN", "starting_structure": "a guess, made by putting other elements into another crystal's structure, with its cell estimated from like compounds, by learned potentials and a fit to DFT's volumes"}, "values": {"electron_mass_mₑ": 0.32, "electron_masses_by_direction_mₑ": {"in the ab plane": 0.24, "along c": 0.77}, "electron_density_of_states_mass_mₑ": 0.35, "effective_density_of_conduction_states_at_300_K_per_cm3": 5.1e+18, "conduction_bottom_at": "Γ", "distance_to_the_next_conduction_band_eV": 1.08, "hole_mass_mₑ": 1.0, "hole_masses_by_direction_mₑ": {"in the ab plane": 0.74, "along c": 3.7}, "hole_density_of_states_mass_mₑ": 2.1, "effective_density_of_valence_states_at_300_K_per_cm3": 7.5e+19, "valence_top_at": "A", "distance_to_the_next_valence_band_eV": 0.0}, "ground_state": {"method": "r²SCAN", "program": "dft", "energy_above_hull_meV_per_atom": 0, "magnetic_order": "none"}, "notes_on_the_results": {"notes": ["Two bands meet at the valence top, to within 5 meV."]}, "run_times": {"this_property": ["r²SCAN single point with band energies, 6 runs (3 atoms, 135 k-points): from 5 s (bands at 33 k-points) to 28 s (bands at 320 k-points) on 4 vCPUs (Intel Xeon), summing to 1.7 min.", "BoltzTraP2, band interpolation and Boltzmann transport (3 atoms, 4 bands, 488 irreducible k-points): 44 s on 4 vCPUs (Intel Xeon).", "Together these used 9.9 vCPU-minutes."]}}